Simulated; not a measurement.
{"material": "amorphous Hf₅₃Lu₄₇ oxide", "nominal_atomic_percent": {"Hf": 19.17, "Lu": 17.0, "O": 63.83}, "how_its_cells_were_made": "The learned potential PET-MAD-S 1.6 cooled 6 melts of about 100 atoms (starting temperature 4300 to 4500 K) at 95 to 99 K/ps, with its pressure corrected to DFT's, to 45% of their starting temperature, and then to 300 K in a few ps. VASP, in r²SCAN+rVV10 without spin, then relaxed each glass's atoms and volume at 0 K. Springs kept the hot anions from pairing. So fast a quench leaves more disorder than a real glass has, and the composition may really crystallise or unmix.", "cell": "Number 3 of 6. One cell's values scatter about the glass's.", "atoms_in_the_cell": {"Hf": 19, "Lu": 16, "O": 62}, "structure": {"method": "A learned potential's quench, last relaxed in r²SCAN+rVV10 by our DFT code.", "cubic_cell_side_angstrom": 10.717, "positions_angstrom": {"Hf": [[3.57, 4.82, 1.69], [1.15, 2.09, 3.3], [7.23, 3.96, 7.21], [0.32, 10.53, 9.89], [4.65, 8.02, 7.33], [1.66, 2.67, 6.4], [4.57, 0.06, 10.49], [6.23, 0.11, 3.34], [1.94, 2.46, 10.65], [6.2, 3.07, 1.37], [0.21, 6.01, 3.11], [4.37, 3.01, 8.45], [3.39, 10.15, 4.78], [2.46, 8.02, 10.06], [7.48, 9.24, 0.35], [8.98, 8.99, 3.68], [9.86, 7.17, 10.44], [6.29, 6.48, 4.96], [2.95, 6.84, 4.65]], "Lu": [[9.39, 0.65, 6.09], [4.49, 8.25, 2.07], [9.12, 1.08, 1.78], [9.22, 4.0, 0.1], [8.19, 1.16, 9.15], [8.36, 3.44, 3.97], [6.11, 0.53, 6.52], [7.45, 6.3, 1.67], [5.23, 6.17, 9.85], [1.83, 4.98, 8.76], [1.25, 9.56, 2.24], [10.0, 5.49, 6.34], [0.66, 8.34, 6.65], [4.6, 3.23, 4.91], [8.01, 8.14, 7.52], [2.88, 0.05, 7.96]], "O": [[2.69, 8.49, 3.49], [3.98, 9.17, 9.12], [6.53, 10.57, 9.9], [2.17, 3.24, 1.79], [3.44, 3.8, 6.8], [8.25, 2.56, 5.99], [6.15, 7.55, 8.55], [4.89, 1.07, 4.66], [10.27, 0.73, 8.24], [2.22, 0.64, 6.08], [8.32, 5.84, 10.33], [0.58, 8.79, 0.27], [0.6, 4.17, 7.19], [7.85, 2.29, 0.33], [5.57, 4.95, 0.88], [10.24, 10.58, 3.21], [2.21, 5.68, 3.05], [7.8, 4.28, 2.02], [7.84, 10.04, 2.26], [8.64, 8.51, 9.53], [7.07, 1.93, 2.89], [0.14, 2.02, 5.14], [6.47, 4.43, 4.92], [9.15, 10.69, 10.67], [5.72, 2.61, 6.84], [9.68, 9.14, 5.67], [3.4, 6.71, 8.6], [4.43, 6.41, 5.97], [5.05, 9.3, 3.93], [2.34, 2.34, 8.42], [4.7, 3.51, 2.76], [1.04, 6.5, 5.39], [7.84, 10.54, 7.47], [7.63, 7.32, 3.67], [1.0, 6.57, 9.79], [8.4, 3.33, 8.65], [4.73, 2.06, 0.21], [0.57, 1.08, 0.92], [2.36, 0.5, 10.06], [2.39, 3.13, 4.54], [4.74, 1.03, 8.5], [8.85, 7.96, 1.34], [6.14, 7.71, 0.68], [9.62, 5.13, 4.28], [1.33, 9.24, 8.52], [0.5, 3.62, 10.06], [7.81, 5.85, 6.59], [2.3, 0.42, 3.31], [5.77, 4.47, 8.63], [10.69, 7.95, 3.23], [3.5, 6.7, 0.65], [4.49, 9.96, 6.63], [5.47, 10.24, 1.51], [7.63, 10.57, 4.76], [6.36, 8.14, 6.1], [2.74, 8.46, 6.01], [10.04, 2.8, 2.64], [3.27, 4.14, 10.17], [10.28, 5.69, 1.31], [4.75, 6.43, 3.39], [3.1, 9.32, 0.85], [10.02, 7.12, 7.67]]}}, "density": {"method": "The volume that VASP's r²SCAN+rVV10 gave after the learned potential's quench.", "known_error": "It was 4% from the measured density (root mean square) in 45 oxide glasses and dense films.", "g_per_cm3": 9.69}, "thermal_conductivity": {"method": "Calculated by the harmonic theory of Allen and Feldman, in r²SCAN+rVV10 without spin, by our plane-wave PAW DFT code. That relaxed the cell's atoms again at its volume, to 0.003 eV/Å, and found its force constants by perturbation theory, at 500 eV and Γ. They were interpolated to 4×4×4 wavevectors, with the long-ranged forces of the Born charges. A mode's diffusivity sums its couplings to the others by the heat flux, and we gave that sum's delta function a Gaussian's standard deviation of 1.1 meV, which is four spacings of the lower half of the modes. The modes have Bose–Einstein statistics, and the structure is frozen at every temperature. Anharmonicity, the long free paths of sound waves, any electrons' heat and a film's interfaces are left out.", "known_error": "It usually reads low, and it failed its check on films. For about 55 bulk oxide glasses at room temperature, it gave a median 0.8 of the measured value, and 0.65 to 1.1 for eight in ten. About a quarter of those were measured as diffusivities, which we multiplied by our own heat capacities. For 19 oxide and nitride films the median was 0.8 too, but that range was 0.5 to 1.6, and it predicted the changes between one laboratory's films no better than assuming none. In–Zn and In–Ga–Zn oxides read 0.45 to 0.75, and no oxide of Hf or Zr could be checked. Other temperatures are nearly unchecked, and the cold values can be much lower still, as Si₃N₄'s was at 100 K.", "cautions": ["Some of these results are doubtful; see the notes after them."], "at_300_k_w_per_m_k": 0.814, "along_x_y_and_z_at_300_k_w_per_m_k": [0.839, 0.772, 0.83], "by_temperature_w_per_m_k": {"100 K": 0.419, "150 K": 0.566, "200 K": 0.678, "250 K": 0.758, "300 K": 0.814, "400 K": 0.883, "500 K": 0.921, "600 K": 0.943}, "notes_on_the_results": {"cautions": ["In this cell, some interpolated modes away from Γ are imaginary, and are left out."]}}, "dielectric_response": {"method": "Perturbation theory in r²SCAN+rVV10 by our DFT code, on a shifted 2×2×2 mesh, with the ions' part from the harmonic modes at Γ. One soft mode can dominate that part in a cell.", "known_error": "These weren't themselves checked against measurements. In 356 oxide cells both constants were a median 2% above those of a method in VASP, whose static constant erred by about 25% against measured oxides. That one was 1.6 to 1.8 times too high for five of nine films with much La or Zr, and only 0.4 to 0.6 of the four highest measured constants, those of Nb₂O₅, SrTa₂O₆, LaLuO₃ and a bismuth borate.", "electronic_dielectric_constant": 4.25, "static_dielectric_constant": 22.3, "mean_born_charges_e": {"Hf": 4.84, "Lu": 3.71, "O": -2.44}}, "run_times": ["r²SCAN+rVV10 relaxation, perturbation theory with a field and Allen–Feldman sums in our DFT code (97 atoms): 775 s on 16 vCPUs (AMD EPYC)."]}